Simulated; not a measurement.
{"what": "The passage of one V atom through monolayer h-BN with a four-atom hole (one N and its three neighbours).", "series": ["Metals through monolayer h-BN with a four-atom hole (one N and its three neighbours) (the metal changes)", "V through openings in monolayer h-BN (the opening changes)"], "method": "Plane-wave PAW DFT in our DFT code, with a smooth cutoff about 510 eV, Gaussian smearing of 0.01 eV, a dipole correction and a search for lower electronic states at each minimum and top. Structures, and every value that names no other method, are from r²SCAN+rVV10 on Γ alone, at its own lattice constant. The values of HSE06+rVV10, rev-vdW-DF2, RPBE are single points at those structures, and not their own minima or saddles. HSE06's rVV10 has our DFT code's own fitted damping. RPBE has no dispersion. The periodic cell is neutral, with one guest, and the sheet free-standing, with no substrate, metal film or field. Energies are static, with no zero-point or thermal terms, and with collinear spin and no spin–orbit coupling.", "search": "The learned potential PET-MAD-S 1.6 proposed the structures: it dropped the atom on up to ten spots of each face (or of one, where they're alike) and put it at 16 random places in the sheet, all within 3.1 Å of the defect's middle. The minima and tops given here were then relaxed in r²SCAN+rVV10, with every atom free and the cell fixed, the tops by a climbing elastic band. The atom was also dropped into the widest channel, and straight over the potential's best landing, in r²SCAN+rVV10 itself. The path is the lowest over all those hops, which may be joined through copies by symmetry. Hops that looked far lower than the highest weren't climbed. No path was tried on which the atom stays behind in place of one of the sheet's, so a lower route may exist.", "lab_check": "The barriers are unchecked, as we found no measured one for a metal's passage through a known opening. Against related measurements, mostly on supported sheets or bulk crystals, r²SCAN+rVV10 missed two of our marks. Taking a top under the free atom's energy plus 0.3 eV as passable, it gave 4 of 5 reported outcomes (3 of them inferred with DFT's help), but not the only one that was blocked, Au at bilayer silica. For K on graphene it gave a binding 46% (0.46 eV) stronger, and a height just over 7% lower, than those on graphite, against marks of 25% and 7%. It met our marks on 6 bond lengths in graphene's holes (1.2% off on average; 4 are EXAFS fits of N-doped carbon powders) and on adatoms' sites and magnetism (5 of 6 right, but not Co's site).", "known_errors": "The search can miss a lower path or minimum. A second one, with other random starts and twice the effort, moved 5 of 58 random cases' barriers by over 0.1 eV: one down by 0.4 eV (53%), and four up by 8 to 14%. Another learned potential led DFT to a barrier over 0.1 eV lower in 2 of 27 (by 4 to 5%), and to such a deeper minimum in 1 of 28 (by 7% of its binding). Cells about twice as large moved 10 barriers by 0.05 eV on average (1.5% of their mean, but 45% of the smallest), and their binding energies by up to 7%, though the cases that depend most on the k-mesh weren't among them. In 4 cases VASP, on the same structures, differed by up to 0.02 eV in the barrier (at most 8%) and up to 0.13 eV in the binding energy (29% of that one).", "definitions": "A minimum counts if the guest has pulled none of the sheet's atoms from its place and lies within 3.9 Å of the defect's axis, or else only where no other was found. A landing is the lowest such one that an atom dropped from that side relaxed into, which can lie within the sheet, or at which the proposed paths stopped at over 0.5 Å from the middle on that side, if the way from there has the same top. A barrier is the path's top over that landing, so it leaves out the energy to get away again afterwards. The binding energy is the free atom's and the empty sheet's, less that of the deepest minimum that counts, which needn't lie on the path. A height is over the sheet's middle plane, as that lies about the atom. The solid metal is bcc V.", "empty_sheet": {"cell": "B33N35", "unstrained_lattice_constant_A": 2.499, "faces_are_alike": true, "widest_straight_channel_radius_to_the_nuclei_A": 2.3, "buckling_A": 0.0, "cell_moment_muB": {"r²SCAN+rVV10": 0.0, "HSE06+rVV10": 0.0, "rev-vdW-DF2": 0.0, "RPBE": 0.0}, "highest_filled_and_lowest_empty_level_from_the_upper_vacuum_eV": {"r²SCAN+rVV10": [-5.93, -3.62], "HSE06+rVV10": [-6.51, -3.04]}, "about": "This is the lowest form that was found from starts near the plain cut. One whose atoms have hopped to other sites could be lower.", "largest_move_as_the_opening_relaxed_A": 0.48}, "free_atom_moment_muB": {"r²SCAN+rVV10": 5.0, "HSE06+rVV10": 5.0, "rev-vdW-DF2": 5.0, "RPBE": 5.0}, "outcome": "From above the atom relaxes as far as it does from below, so no barrier was found on the way in. What holds it back is the depth of its minimum. In r²SCAN+rVV10 the opening holds the atom 9.4 eV more tightly than the perfect sheet does, so getting away costs more than passing.", "energies": {"barrier_from_above_eV": {"r²SCAN+rVV10": 0.0}, "binding_energy_eV": {"r²SCAN+rVV10": 10.08, "HSE06+rVV10": 9.45, "rev-vdW-DF2": 9.34, "RPBE": 8.4}, "deepest_minimum_over_the_solid_metal_eV": {"r²SCAN+rVV10": -5.17}, "deepest_minimum_over_an_adatom_on_the_perfect_sheet_eV": {"r²SCAN+rVV10": -9.42, "HSE06+rVV10": -8.9, "rev-vdW-DF2": -8.57, "RPBE": -8.12}}, "agreement": {"binding_energy": "The 4 functionals span 1.68 eV (17% of r²SCAN+rVV10's value), and agree on the sign."}, "landing_from_above": {"height_A": -0.0, "nearest_neighbours_A": {"N": [1.84, 1.84]}, "guest_hirshfeld_moment_muB": 1.53, "guest_bader_charge_e": 1.81, "largest_move_of_a_sheet_atom_A": 0.6, "cell_moment_muB": {"r²SCAN+rVV10": 3.0, "HSE06+rVV10": 1.0, "rev-vdW-DF2": 3.0, "RPBE": 3.0}, "highest_filled_and_lowest_empty_level_from_the_upper_vacuum_eV": {"r²SCAN+rVV10": [-5.92, -5.26], "HSE06+rVV10": [-6.22, -5.36]}}, "structures": {"about": "Cartesian positions in Å, from r²SCAN+rVV10, of the guest and of 24 of the sheet's atoms about its way.", "cell": [[14.996, 0.0, 0.0], [-7.498, 12.987, 0.0], [0.0, 0.0, 14.0]], "empty": ["B -2.51 2.80 0.00", "N -1.40 1.83 0.00", "B 1.17 -3.57 0.00", "N 2.45 -4.28 0.00", "N 0.89 -2.13 0.00", "N 2.29 0.29 0.00", "B 0.00 2.41 0.00", "N 1.40 1.83 0.00", "N 0.00 4.07 0.00", "B 2.09 -1.20 0.00", "N 3.52 -2.03 0.00", "B 3.68 0.77 0.00", "B 2.51 2.80 0.00", "N 3.78 2.18 0.00", "B -3.66 -3.52 0.00", "N -2.45 -4.28 0.00", "N -3.52 -2.03 0.00", "B -3.68 0.77 0.00", "N -2.29 0.29 0.00", "N -3.78 2.18 0.00", "B -1.17 -3.57 0.00", "N 0.00 -4.37 0.00", "B -2.09 -1.20 0.00", "N -0.89 -2.12 0.00"], "landing_from_above": ["V 0.00 -0.78 0.00", "B -2.49 2.88 -0.19", "N -1.22 2.27 -0.37", "B 1.24 -3.62 -0.06", "N 2.49 -4.33 -0.07", "N 1.23 -2.16 -0.09", "N 2.38 -0.01 -0.06", "B 0.00 2.87 0.00", "N 1.22 2.27 0.37", "N 0.00 4.34 0.00", "B 2.50 -1.42 -0.06", "N 3.74 -2.17 -0.05", "B 3.64 0.70 0.01", "B 2.49 2.88 0.19", "N 3.72 2.15 0.09", "B -3.74 -3.60 0.07", "N -2.49 -4.33 0.07", "N -3.74 -2.17 0.05", "B -3.64 0.70 -0.02", "N -2.38 -0.01 0.05", "N -3.72 2.15 -0.09", "B -1.24 -3.62 0.06", "N 0.00 -4.34 0.00", "B -2.50 -1.42 0.06", "N -1.23 -2.16 0.08"]}, "run_times": ["relaxation with r²SCAN+rVV10 in our DFT code (2 atoms): 4 s on 8 vCPUs (AMD EPYC).", "starting structures, relaxed by the learned potential PET-MAD-S 1.6 (68 atoms): 63 s on 4 vCPUs (AMD EPYC).", "r²SCAN+rVV10 relaxations in our DFT code, with searches for lower electronic states, 23 runs (68 to 69 atoms): 26 to 577 s each on 16 vCPUs (AMD EPYC, Intel Xeon).", "a search for resting places and paths, by the learned potential PET-MAD-S 1.6 (69 atoms): 126 s on 8 vCPUs (AMD EPYC).", "single points in our DFT code, with searches for lower electronic states, by r²SCAN+rVV10, rev-vdW-DF2, RPBE, 3 runs (1 to 69 atoms): 54 to 206 s each on 16 vCPUs (AMD EPYC).", "HSE06+rVV10 single point in our DFT code, started from r²SCAN+rVV10's, with searches for lower electronic states, 3 runs (1 to 69 atoms): 16 to 38 s each on one H200.", "r²SCAN+rVV10 relaxation of the solid metal in our DFT code (1 atoms): 11 s on 8 vCPUs (AMD EPYC)."]}